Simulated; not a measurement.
{"formula": "MgCdTe2", "space_group": "Amm2", "property": "electronic permittivity and Born charges", "method": {"name": "HSE06 perturbation theory, with the ions held, on the structure from r²SCAN+rVV10", "program": "dft", "known_error": "In our tests of HSE06 on 19 crystals without moments, the electronic permittivity was typically 2% from the measured one, and at worst 35% too low."}, "notes": ["Those differ slightly, which adds to the error of any difference between the runs, and can by itself fail a check.", "The indices and the reflectance, at normal incidence, hold well below the gap and above the vibrations, and the polarisability is by Clausius and Mossotti's relation. A single permittivity is a mean over directions, and the single index and the reflectance follow from the mean electronic permittivity. The principal indices are listed lowest first, and the birefringence is their spread.", "Tensors have x along a and y in the plane of a and b, and a Born tensor is that of the atom at its site's listed position, with a row for each direction of the field. An element's sites are numbered in the structure's order.", "The structure's stability wasn't tested in HSE06.", "The values leave out spin–orbit coupling.", "The remaining notes are on the crystal's structure and ground state.", "The gap in r²SCAN+rVV10 is typically 20 to 30% too narrow, by our tests.", "With spin–orbit coupling a gap in r²SCAN+rVV10 is usually too narrow, so it needn't be nearer the real one than the gap without."], "caution": "Some of these results are doubtful; see the notes after them.", "values": {"electronic_permittivity": 5.79, "refractive_index": 2.41, "principal_refractive_indices": [2.336, 2.409, 2.47], "birefringence": 0.133, "reflectance_below_the_gap": 0.17, "electronic_polarisability_Å3_per_formula_unit": 19.9, "electronic_permittivity_tensor": [[6.1, 0, 0], [0, 5.8, 0], [0, 0, 5.46]], "born_charges_e": [{"site": "Mg1", "mean": 1.52, "tensor": [[2.08, 0, 0], [0, 1.43, 0], [0, 0, 1.05]]}, {"site": "Mg2", "mean": 1.8, "tensor": [[1.83, 0, 0], [0, 1.32, 0], [0, 0, 2.24]]}, {"site": "Cd", "mean": 2.0, "tensor": [[2.25, 0, 0], [0, 2.22, 0.38], [0, 0.36, 1.54]]}, {"site": "Te1", "mean": -2.0, "tensor": [[-1.95, 0, 0], [0, -2.09, 0], [0, 0, -1.95]]}, {"site": "Te2", "mean": -1.74, "tensor": [[-2.01, 0, 0], [0, -2.1, 0], [0, 0, -1.11]]}, {"site": "Te3", "mean": -1.79, "tensor": [[-2.22, 0, 0], [0, -1.5, 0.2], [0, 0.39, -1.66]]}]}, "structure": {"cell": {"a": 4.646, "b": 9.172, "c": 12.755}, "sites": [["Mg", "2a", 0, 0, 0], ["Mg", "2a", 0, 0, 0.2619], ["Cd", "4e", 0.5, 0.246, 0.5106], ["Te", "2b", 0.5, 0, 0.3804], ["Te", "2b", 0.5, 0, 0.8739], ["Te", "4d", 0, 0.2512, 0.1382]], "relaxed_in": "r²SCAN+rVV10", "starting_structure": "a calculated one from the Alexandria database"}, "ground_state": {"method": "r²SCAN+rVV10", "program": "dft", "energy_above_hull_meV_per_atom": 71, "magnetic_order": "none"}, "notes_on_the_results": {"notes": ["The field's k-mesh was a little too coarse. So HSE06's response is corrected by two thirds of the change that r²SCAN shows from that mesh to a converged one, since HSE06's electronic permittivity changed by about that share in our tests. Uncorrected, the mean electronic permittivity is 5.71.", "The remaining notes are on the crystal's structure and ground state.", "Another structure of this formula, one from the Materials Project in space group R3m, lies 68 meV per atom below the crystal."]}, "run_times": {"this_property": ["HSE06 single point (8 atoms, 16 k-points): 22 s on 16 vCPUs (AMD EPYC).", "HSE06 DFPT permittivity and Born charges with their ground state (8 atoms, 16 k-points): 10 min on 16 vCPUs (AMD EPYC).", "HSE06 DFPT permittivity and Born charges with their ground state (8 atoms, 54 k-points): 24 min on 32 vCPUs (AMD EPYC).", "r²SCAN DFPT permittivity and Born charges with their ground state (8 atoms, 16 k-points): 2.0 min on 4 vCPUs (AMD EPYC).", "r²SCAN DFPT permittivity and Born charges with their ground state (8 atoms, 54 k-points): 82 s on 16 vCPUs (AMD EPYC).", "r²SCAN DFPT permittivity and Born charges with their ground state (8 atoms, 54 k-points, further k-points of its own for the field's response): 40 s on 16 vCPUs (AMD EPYC).", "Together these used 16 vCPU-hours."]}}